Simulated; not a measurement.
{"formula": "Ba2CrO3F", "space_group": "P4/nmm", "property": "band gap", "method": {"name": "HSE06, without phonons or spin–orbit coupling", "program": "dft", "known_error": "In our tests on 44 magnetic insulators of 3d metals, HSE06 missed the measured gap, mostly an edge of absorption, by 0.7 eV on average, and was usually too wide."}, "notes": ["Whether the gap is direct is judged in the zone of the magnetic cell, which is twice as large as the crystal's primitive cell and folds its bands.", "Excitations within a partly filled d shell can absorb light far below this gap.", "The remaining notes are on the crystal's structure and ground state.", "r²SCAN+U can choose the wrong magnetic order, or give one to a crystal that really has none."], "values": {"band_gap_eV": 3.97, "gap_type": "direct", "least_direct_gap_eV": 3.97, "sizes_of_the_largest_moments_within_atomic_spheres_μB": {"Cr": 2.34}}, "structure": {"origin_choice": 2, "cell": {"a": 3.995, "c": 13.628}, "sites": [["Ba", "2c", 0.25, 0.25, 0.1043], ["Ba", "2c", 0.25, 0.25, 0.3772], ["Cr", "2c", 0.25, 0.25, 0.7657], ["O", "2c", 0.25, 0.25, 0.9049], ["O", "4f", 0.75, 0.25, 0.2511], ["F", "2c", 0.25, 0.25, 0.5839]], "relaxed_in": "r²SCAN+U (U = 1 eV on Cr)", "starting_structure": "a calculated one from the Open Quantum Materials Database"}, "ground_state": {"method": "r²SCAN+U", "program": "dft", "energy_above_hull_meV_per_atom": 0, "band_gap_eV": 2.65, "magnetic_order": "antiferromagnetic"}, "run_times": {"this_property": ["HSE06 single point with band energies (28 atoms, 16 k-points, bands at 5 k-points, spin-polarised): 57 s on 16 vCPUs (Intel Xeon)."]}}